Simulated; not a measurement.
{"formula": "PrNdCl3", "space_group": "C2/m", "property": "band gap", "method": {"name": "HSE06, without phonons or spin–orbit coupling", "program": "our DFT code", "known_error": "In our tests on six semiconductors with 4f electrons in the core, HSE06's gap was narrower than the measured one, mostly an edge of absorption, by 0.35 eV on average and by up to 0.6."}, "notes": ["HSE06's band edges were sought on its k-mesh, at points where the ground state's bands lie at or near their edges, and where its own levels pointed to a narrower gap. So a place that symmetry doesn't fix is usually taken from those bands, and is only rough.", "Real 4f levels can lie within the gap, and absorb light below it.", "Coordinates of k are in the reciprocal axes of the conventional cell.", "The remaining notes are on the crystal's structure and ground state.", "Pr and Nd are calculated as trivalent, with their 4f electrons held in the core, so those moments and levels are left out. Their PAW files are pslibrary's, regenerated with an added f projector that was set by agreement with VASP.", "Nd is really divalent in salts such as its diiodide, but is held trivalent here. This crystal's salt-forming anions can't take three electrons from each Nd, so it may really hold Nd²⁺, with another gap, volume and energy, or lie above a mixture that does."], "structure": {"cell": {"a": 15.43, "b": 4.026, "c": 10.416, "beta": 116.88}, "sites": [["Pr", "4i", 0.1396, 0, 0.2975], ["Nd", "4i", 0.4073, 0, 0.0548], ["Cl", "4i", 0.0518, 0, 0.7334], ["Cl", "4i", 0.2306, 0, 0.1164], ["Cl", "4i", 0.3451, 0, 0.4871]], "relaxed_in": "r²SCAN+rVV10", "starting_structure": "a calculated one from the Open Quantum Materials Database"}, "values": {"band_gap_eV": 1.02, "gap_type": "indirect", "valence_top_at": "near k = (0.03, 0.4, −0.49)", "conduction_bottom_at": "zone-boundary point k = (0, 0, 0.5)", "least_direct_gap_eV": 1.09, "least_direct_gap_at": "zone-boundary point k = (1, 0, −0.5)"}, "ground_state": {"method": "r²SCAN+rVV10", "program": "our DFT code", "energy_above_hull_meV_per_atom": 0, "band_gap_eV": 0.58, "magnetic_order_without_4f_moments": "none"}, "run_times": {"this_property": ["Our DFT code, HSE06 single point with band energies (10 atoms, 54 k-points, bands at 7 k-points): 5.1 min on 16 vCPUs (Intel Xeon)."]}}